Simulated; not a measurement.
{"formula": "Ba8PdPt2In", "space_group": "P2/m", "property": "plasma frequency and Fermi velocity", "method": {"name": "r²SCAN", "program": "The DFT code and BoltzTraP2 26.3.1", "known_error": "In our tests on 28 metals, its plasma frequencies missed the measured ones by 13% in the median and were mostly too high, most of all in the magnets Fe and FeSn, at 1.7 and 2.6 times the measured."}, "notes": ["BoltzTraP2 interpolated the bands from 770 irreducible k-points. The sums over the Fermi surface are at 300 K, without spin–orbit coupling. The plasma frequency is Drude's, unscreened. All electrons are taken to have one mean free path λ, which isn't calculated. Correlations that make electrons heavier are left out."], "structure": {"cell": {"a": 7.651, "b": 9.773, "c": 7.664, "beta": 91.74}, "sites": [["Ba", "2m", 0.3021, 0, 0.6955], ["Ba", "2n", 0.3156, 0.5, 0.6808], ["Ba", "4o", 0.2079, 0.2283, 0.2051], ["Pd", "1a", 0, 0, 0], ["Pt", "2l", 0.5, 0.2452, 0.5], ["In", "1b", 0, 0.5, 0]], "relaxed_in": "r²SCAN", "starting_structure": "a calculated one from the Alexandria database"}, "values": {"plasma_frequency_eV": 1.72, "rms_fermi_velocity_1e5_m_per_s": 3.28, "resistivity_times_mean_free_path_1e-16_ohm_m2": 56.3, "lowest_plasma_frequency_eV": 1.48, "highest_plasma_frequency_eV": 1.89, "resistivity_times_mean_free_path_along_best_axis_1e-16_ohm_m2": 48.1, "resistivity_times_mean_free_path_along_worst_axis_1e-16_ohm_m2": 73.4}, "ground_state": {"method": "r²SCAN", "program": "dft", "energy_above_hull_meV_per_atom": 64, "magnetic_order": "none"}, "notes_on_the_results": {"notes": ["The plasma frequency is 1.89 eV along [10−1], 1.76 along b and 1.48 along [101], with a root mean square of 1.72. On their own k-mesh, these sums have 0.50 states per eV and atom at the Fermi level.", "The resistivity times λ is 48.1 × 10⁻¹⁶ Ω m² along [10−1], 53.1 along b and 73.4 along [101], with a harmonic mean of 56.3.", "The remaining notes are on the crystal's structure and ground state.", "The crystal's structure is within 0.1 Å of space group Cmmm."]}, "run_times": {"this_property": ["r²SCAN single point with band energies, 7 runs (12 atoms, 90 k-points): from 21 s (bands at 48 k-points) to 68 s (bands at 770 k-points) on 16 vCPUs (AMD EPYC), summing to 4.3 min.", "BoltzTraP2, band interpolation and Boltzmann transport, 4 runs (12 atoms, 6 bands): from 2 s (48 irreducible k-points) to 4 s (770 irreducible k-points) on 4 vCPUs (AMD EPYC), summing to 11 s.", "Together these used 70 vCPU-minutes."]}}